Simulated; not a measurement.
{"formula": "Y2S3", "space_group": "P2_1/m", "property": "an insulator's quasiparticle gap, as photoemission measures it", "method": {"name": "G₀W₀, starting from the crystal as relaxed in r²SCAN", "program": "dft", "settings": {"start": "r²SCAN"}, "as_run": ["G₀W₀ from r²SCAN, by the DFT code, on the structure that r²SCAN relaxed in the DFT code, with the screening's full dependence on frequency and without spin–orbit coupling or phonons."], "by_quantity": ["band gap, least direct gap: G₀W₀ from r²SCAN"], "in_general": "One step of many-body perturbation theory corrects a starting functional's band edges for screened exchange and correlation. Excitons, phonons and spin–orbit coupling, which usually lower absorption edges, are left out. Started from r²SCAN it averaged 0.1 eV above 24 simple solids' measured gaps, and started from HSE06 0.3, scattering by 0.2. From r²SCAN, shallow filled d levels left gaps too narrow, by 1.4 eV in CuCl and 0.5 in ZnO, probably partly because our basis is incomplete. The DFT code calculates the quasiparticle levels. Our own scripts extrapolate them in plane waves and k-points, interpolate the corrections onto the crystal's denser bands, and for heavy atoms may estimate spin–orbit coupling from its effect in r²SCAN."}, "notes": ["G₀W₀ from r²SCAN, by the DFT code, on the structure that r²SCAN relaxed in the DFT code, with the screening's full dependence on frequency and without spin–orbit coupling or phonons."], "structure": {"cell": {"a": 10.201, "b": 4.033, "c": 17.646, "beta": 98.63}, "sites": [["Y", "2e", 0.013, 0.25, 0.101], ["Y", "2e", 0.3112, 0.25, 0.4798], ["Y", "2e", 0.3126, 0.25, 0.7796], ["Y", "2e", 0.3757, 0.25, 0.0699], ["Y", "2e", 0.6702, 0.25, 0.7185], ["Y", "2e", 0.9513, 0.25, 0.3852], ["S", "2e", 0.1323, 0.25, 0.9687], ["S", "2e", 0.1816, 0.25, 0.3184], ["S", "2e", 0.2306, 0.25, 0.6273], ["S", "2e", 0.4484, 0.25, 0.9248], ["S", "2e", 0.4928, 0.25, 0.2319], ["S", "2e", 0.5491, 0.25, 0.5757], ["S", "2e", 0.7897, 0.25, 0.8687], ["S", "2e", 0.8619, 0.25, 0.2177], ["S", "2e", 0.8844, 0.25, 0.5327]], "relaxed_in": "r²SCAN", "starting_structure": "a measured one from the Crystallography Open Database"}, "values": {"band_gap_by_G₀W₀_from_r²SCAN_in_eV": 2.91, "least_direct_gap_by_G₀W₀_from_r²SCAN_in_eV": 2.91, "excess_of_the_least_direct_gap_over_the_band_gap_by_G₀W₀_from_r²SCAN_in_eV": 0}, "notes_on_the_results": {"notes": ["Band gap by G₀W₀: 2.91 eV, direct, at Γ.", "In r²SCAN, G₀W₀'s two edge states lie 1.87 eV apart. With bare exact exchange in place of r²SCAN's exchange and correlation they would lie 8.7 eV apart, so screening takes back 5.8 eV. The quasiparticles' weights Z are 0.77 at the top and 0.80 at the bottom.", "Convergence: 10 k-points, with the screening and the empty bands cut off at 100 eV, give an unconverged 2.75 eV. Extrapolating the mesh, from 4 and 10 points, changes that by 0.00 eV. Extrapolating the basis, by runs with harder PAW files and cutoffs of up to 260 eV on a coarser mesh, and by a remainder that is fitted to higher cutoffs in small cells, changes it by +0.16 eV. The numerical error is about ±0.06 eV, mostly from the basis.", "Spin–orbit coupling changes r²SCAN's gap by under 0.02 eV."], "on_the_method": {"caveats": ["The numerical error is about ±0.06 eV, mostly from the basis."], "uncertainty_of_the_calculation": {"band gap": "0.06 eV"}}}, "run_times": {"this_calculation": ["G₀W₀@r²SCAN quasiparticle energies with their ground state, 2 runs (30 atoms): 37 s (4 k-points, 1,750 bands, 100 eV screening cutoff) and 90 s (2 k-points, 3,574 bands, 165 eV screening cutoff) on 16 vCPUs (AMD EPYC).", "G₀W₀@r²SCAN quasiparticle energies with their ground state, 2 runs (30 atoms): 61 s (10 k-points, 1,750 bands, 100 eV screening cutoff) and 4.5 min (2 k-points, 6,953 bands, 260 eV screening cutoff) on 60 vCPUs (AMD EPYC).", "G₀W₀@r²SCAN quasiparticle energies with their ground state, 2 runs (30 atoms, 2 k-points): 3.9 min (1,750 bands, 100 eV screening cutoff) and 5.5 min (1,873 bands, 105 eV screening cutoff) on 4 vCPUs (Intel Xeon).", "r²SCAN single point with band energies (30 atoms, 16 k-points, bands at 5 k-points): 18 s on 16 vCPUs (Intel Xeon).", "r²SCAN+SOC single point with band energies (30 atoms, 16 k-points, with a search for the band edges over many further k-points): 34 s on 16 vCPUs (AMD EPYC).", "Together these used 7.0 vCPU-hours."]}}